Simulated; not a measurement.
{"formula": "BaSiO3", "space_group": "R-3m", "property": "point defect", "of": {"defect": "Ba vacancy", "site": ["Ba", "6c", 0, 0, 0.2135]}, "method": {"name": "HSE06 supercell at one k-point, with the atoms held where r²SCAN left them after a search in PBEsol, and corrected for its size", "program": "VASP 6.6.1, with our DFT code for the band gap and the permittivities, and pydefect 0.10.1 for the correction", "known_error": "This sort of defect wasn't checked systematically, but donors' levels deeper than 0.1 eV were 0.3 eV from measured ones on average, and anion vacancies' 0.5 eV; it binds localised holes less deeply than our study in r²SCAN, by up to 2 eV in the widest gaps."}, "notes": ["At a charge of 0 or above, the vacancy's holes can bond the anions around it in many ways. So further starting structures brought those anions together, or moved one towards the empty site. The most promising new structures, if any, were also relaxed in r²SCAN, and count where it finds them clearly lower. A still lower one isn't ruled out.", "Only the nearest neighbours are listed, so longer bonds may be left out.", "The remaining notes are on the crystal's structure and ground state.", "A real form can lie above another if it is made at high pressure or temperature. DFT can also misrank two forms, as r²SCAN puts rutile above anatase, and hcp Co above bcc.", "The gap in r²SCAN is typically 20 to 30% too narrow, by our tests."], "caution": "Some of these results are doubtful; see the notes after them.", "structure": {"cell": {"a": 5.552, "c": 19.967}, "sites": [["Ba", "3a", 0, 0, 0], ["Ba", "6c", 0, 0, 0.2135], ["Si", "3b", 0, 0, 0.5], ["Si", "6c", 0, 0, 0.3806], ["O", "9e", 0.5, 0, 0], ["O", "18h", 0.1413, 0.8587, 0.5583]], "relaxed_in": "r²SCAN", "starting_structure": "a calculated one from the Materials Project"}, "values": {"host_band_gap_eV": 5.31, "stable_charges": [1, -2], "further_charges_may_be_stable": true, "transition_levels": [{"charges": "+1/-2", "above_valence_band_eV": 0.74, "below_conduction_band_eV": 4.57}]}, "ground_state": {"method": "r²SCAN", "program": "our DFT code", "energy_above_hull_meV_per_atom": 256, "magnetic_order": "none"}, "notes_on_the_results": {"notes": ["Charges from +2 to −2 were calculated, in a supercell of 90 atoms whose images lie 10.8 Å apart. There, at one mean-value k-point, away from Γ, VASP relaxed 32 defect structures with PBEsol, and then, with r²SCAN, the best at each charge that the defect held. A relaxation stops, often at its first step in the second functional, once it is predicted to gain under 4 meV more in the first or 8 meV in the second, and that gain is counted. One that runs out of steps may have up to 50 meV left. The size correction (after Kumagai and Oba) uses a static permittivity of 17 to 27 by axis. Of two sites it is on the one that is lowest at a charge of −2, by 0.01 eV in PBEsol. Its other charges were started only there, and on another site its levels may differ.", "VASP then ran HSE06 on five of the defect's structures and on the perfect cell, with the atoms held. Those are the states that were stable in r²SCAN or might become so, and the hybrid hasn't tested any other charge. The valence-band top is the perfect cell's highest level, moved by r²SCAN's step from its k-point to the true top, and the gap of 5.3 eV is HSE06's by our DFT code.", "As the Fermi level rises through the gap, the defect's charge goes from +1 to −2. (+1/−2) lies 0.74 eV above the valence-band top and 4.57 eV below the conduction-band bottom. It takes more than one electron at once (negative U), and there the charge 0 lies 0.32 eV higher and −1 lies 0.05 eV higher.", "Counting from the valence-band top, the study from r²SCAN's energies, in the same gap, has (+1/−1) unsettled at 0.46 eV; (−1/−2) at 1.26 eV. That study's energy at a charge of −1 isn't plain r²SCAN's, whose self-interaction tends to spread a carrier. The trapped hole's energy is taken from its orbital, as calculated in the same structure without that carrier. Not all of that study's levels are settled.", "At a charge of −2, its 12 nearest O (at first 2.80 to 2.88 Å away) move about 0.05 Å outwards, and its 4 nearest Si (at first 3.34 Å away) move about 0.05 Å inwards. At a charge of +1, with one unpaired electron and 94% of the atoms' spin on two O, one O atom nearby moves 1.7 Å, and then has 1 O at 1.34 Å.", "At a charge of +2, HSE06 leaves a force of 1.2 eV/Å, net of any in the perfect cell, on an atom of a localised state that misses being stable by 0.21 eV, so that state might gain up to some tenths of an eV by relaxing. With self-interaction taken out, the study in r²SCAN traps a hole 1.26 eV from the valence-band top, at a charge of −1. Methods can differ by half an eV or more on such a carrier, even on one structure.", "HSE06 often makes so wide a gap too narrow, by a few tenths of an eV or, in the widest, by over 2 eV, so levels may lie further from one edge or both than is given, and one just inside the true gap may be missed.", "The remaining notes are on the crystal's structure and ground state.", "The crystal lies 256 meV per atom above another structure of this formula, one from the Materials Project in space group C2/c."]}, "run_times": {"this_property": ["Our DFT code, r²SCAN single point (15 atoms, 4×4×4 k-mesh): 9 s on 4 vCPUs (AMD EPYC).", "Our DFT code, HSE06 single point with band energies (15 atoms, 36 k-points, bands at 1 k-point): 25 s on 16 vCPUs (AMD EPYC).", "Our DFT code, r²SCAN single point with band energies (15 atoms, 128 k-points, bands at 4 k-points): 8 s on 4 vCPUs (AMD EPYC).", "Our DFT code, r²SCAN DFPT Γ-point phonons, permittivity and Born charges with their ground state (15 atoms, 4×4×4 k-mesh, further k-points of its own for the field's response): 27 s on 16 vCPUs (AMD EPYC).", "pydefect, finite-size charge corrections, 38 runs: 1 to 5 s each on 4 vCPUs, summing to 1.7 min.", "Its runs, timed or not, include those on the perfect crystal, and the semilocal search for the defect's structures."]}}